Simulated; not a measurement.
{"formula": "XeF3", "space_group": "P2_1/c", "property": "band gap under pressure", "method": {"name": "r²SCAN+rVV10, from cells of slightly less and more volume with the shape and atoms relaxed, at 0 K", "program": "dft", "known_error": "In our tests of r²SCAN on nine mostly stiff crystals without moments, the gap's dE/d ln V was on average 1.0 eV from the measured one and its dE/dP 7 meV per GPa, though a soft crystal's error per GPa can be many times that."}, "notes": ["Its molecules, chains or layers are only weakly bound to one another, so the modulus, and any slope per GPa, is rough.", "The slopes leave out spin–orbit coupling, which can change them.", "The remaining notes are on the crystal's structure and ground state.", "In a crystal of molecules, the gap in r²SCAN+rVV10 was typically 35 to 45% narrower than by G₀W₀ in our tests.", "With spin–orbit coupling a gap in r²SCAN+rVV10 is usually too narrow, so it needn't be nearer the real one than the gap without."], "values": {"gap_slope_with_pressure_meV_per_GPa": -82.6, "gap_slope_with_log_volume_eV": 1.39, "least_direct_gap_slope_with_log_volume_eV": 1.2, "hydrostatic_bulk_modulus_GPa": 16.9}, "structure": {"cell": {"a": 6.316, "b": 7.254, "c": 6.182, "beta": 92.58}, "sites": [["Xe", "2a", 0, 0, 0], ["Xe", "2d", 0.5, 0, 0.5], ["F", "4e", -0.0052, 0.0872, 0.6987], ["F", "4e", 0.2874, 0.5979, 0.4741], ["F", "4e", 0.3238, 0.1907, 0.3378]], "relaxed_in": "r²SCAN+rVV10", "starting_structure": "a measured one from the Crystallography Open Database"}, "ground_state": {"method": "r²SCAN+rVV10", "program": "dft", "energy_above_hull_meV_per_atom": 3, "band_gap_eV": 3.53, "band_gap_with_spin_orbit_eV": 3.17, "magnetic_order": "none"}, "notes_on_the_results": {"notes": ["With 2% less and more volume (steps of 0.02 in ln V), and the shape and atoms relaxed, the pressure changes by +0.37 and −0.31 GPa, which is a bulk modulus of 16.9 GPa. Each 1% of volume changes a by 0.41%, b by 0.29% and c by 0.31%, and the angles too.", "The r²SCAN+rVV10 gap changes by −28 meV when squeezed and by +28 meV when stretched, so dE/d ln V is 1.39 eV and dE/dP is −82.6 meV per GPa.", "The least direct gap changes by −24 meV when squeezed and by +24 meV when stretched, so its dE/d ln V is 1.20 eV and its dE/dP is −71.2 meV per GPa.", "The remaining notes are on the crystal's structure and ground state.", "Its volume ends 9% smaller than in the measured structure from which it began. The calculation leaves out thermal and zero-point expansion."]}, "run_times": {"this_property": ["r²SCAN+rVV10 relaxation in a fixed cell, 9 runs (16 atoms, 144 k-points): from 8 s (1 step) to 23 s (4 steps) on 16 vCPUs, summing to 2.1 min.", "r²SCAN+rVV10 single point with band energies, 3 runs (16 atoms, 36 k-points, bands at 62 k-points): 7 to 8 s each on 16 vCPUs (AMD EPYC), summing to 23 s.", "Together these used 40 vCPU-minutes."]}}